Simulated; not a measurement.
{"formula": "Hf3Ni4As4", "space_group": "I-42m", "property": "electric field gradients and quadrupole couplings", "method": {"name": "r²SCAN", "program": "our DFT code", "known_error": "In our tests on 74 crystals, 83 quadrupole couplings of various elements lay typically 10% from the measured ones, and within 25% four times in five, though small ones can be far off."}, "notes": ["The gradients are for atoms at rest. Vzz is the tensor's principal value of largest size. A coupling is the size of eQVzz/h, for the isotope's tabulated quadrupole moment Q (Stone, IAEA, INDC(NDS)-0833, 2021). A site's number counts its element's sites in the structure's order.", "Spin–orbit coupling is left out, which can move the gradients at and beside Hf. In our tests it moved some heavy elements' by next to nothing, and Bi's in Bi₂Se₃ by over half.", "The gradient at Ni is less sure than the known error says. In our repeats of gradients over 0.3 × 10²¹ V/m² that passed our other checks, our DFT code's and VASP's sizes differed by over a quarter at 17 of 48 sites of Ni and 12 of 44 of Ir, against 4% of all others."], "caution": "The crystal's structure or ground state is in some doubt; see the notes after the results.", "structure": {"cell": {"a": 5.755, "c": 11.381}, "sites": [["Hf", "2a", 0, 0, 0], ["Hf", "4d", 0, 0.5, 0.25], ["Ni", "8i", 0.2494, 0.2494, 0.375], ["As", "4c", 0, 0.5, 0], ["As", "4e", 0, 0, 0.2559]], "relaxed_in": "r²SCAN", "starting_structure": "a calculated one from the Open Quantum Materials Database"}, "values": {"sites": {"Hf1": {"Vzz_1e21_V_per_m2": -1.45, "asymmetry": 0.0, "isotope": "177Hf", "quadrupole_coupling_size_MHz": 119, "highest_NQR_line_MHz": 25.4}, "Hf2": {"Vzz_1e21_V_per_m2": -3.6, "asymmetry": 0.0, "isotope": "177Hf", "quadrupole_coupling_size_MHz": 293, "highest_NQR_line_MHz": 62.8}, "Ni": {"Vzz_1e21_V_per_m2": -2.31, "asymmetry": 0.39, "isotope": "61Ni", "quadrupole_coupling_size_MHz": 9.04, "highest_NQR_line_MHz": 4.63}, "As1": {"Vzz_1e21_V_per_m2": -0.94, "asymmetry": 0.62, "Vzz_axis": "along c", "isotope": "75As", "quadrupole_coupling_size_MHz": 7.07, "highest_NQR_line_MHz": 3.75}, "As2": {"Vzz_1e21_V_per_m2": -5.17, "asymmetry": 0.72, "Vzz_axis": "at right angles to c", "isotope": "75As", "quadrupole_coupling_size_MHz": 38.8, "highest_NQR_line_MHz": 21.0}}}, "ground_state": {"method": "r²SCAN", "program": "our DFT code", "energy_above_hull_meV_per_atom": 31, "magnetic_order": "none"}, "notes_on_the_results": {"notes": ["By Löwdin's projections, As1's p orbital along the axis of Vzz holds 1.32 electrons, and the two across it 1.33 each on average; As2's p orbital along the axis of Vzz holds 1.33 electrons, and the two across it 1.27 each on average. These counts move charge from anions to cations, so they compare only between sites with like neighbours, and to about 0.03 electron. In our tests an imbalance of under 0.2 electron followed the gradient poorly.", "The remaining notes are on the crystal's structure and ground state.", "Another structure of this formula, one from OQMD in space group Pm, lies 25 meV per atom below the crystal.", "At its size, the gap in r²SCAN is typically 20 to 40% too narrow, by our tests, and can be under half the real one."]}, "run_times": {"this_property": ["Our DFT code, r²SCAN single point with electric field gradients (11 atoms, 200 k-points): 24 s on 4 vCPUs (AMD EPYC).", "Our DFT code, r²SCAN single point (11 atoms, 200 k-points): 30 s on 4 vCPUs (AMD EPYC).", "Together these used 3.6 vCPU-minutes."]}}